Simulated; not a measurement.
{"step": "Rh(C2H4)2(acac)* → Rh(C2H4)(acac)* + C2H4*", "covered_by": "H*, 16 in the cell, or 10.2 a nm²", "abbreviations": {"acac": "acetylacetonate, C5H7O2"}, "face": "Rh(111)", "about": "Part of a network of reactions for the thermal atomic layer deposition of Rh on itself. The slab was cut from the crystal at rev-vdW-DF2's lattice (a = 3.811 Å), and is 6.6 Å thick, with its lowest 50% of atoms held. In rev-vdW-DF2's tests of this slab with Cl, CO and an adatom, a finer k-mesh than the energies' moved an energy of adsorption by up to 0.01 eV (0.6%), a wider cell (where the site was the same) by 0.04 eV (2.1%), and more held layers by 0.06 eV (3.0%), where the percentages are of those energies' mean size. The clean slab has no moment in rev-vdW-DF2, but r²SCAN+rVV10 has a magnetic state that is 3 meV an atom lower, which isn't used.", "method": "Plane-wave PAW DFT in our DFT code. rev-vdW-DF2 made the structures and vibrations, from starts that learned potentials proposed, and r²SCAN+rVV10, optB88-vdW and RPBE are single points on those structures. optB88-vdW is close kin to rev-vdW-DF2, so their agreement shows little. RPBE has no dispersion, so it binds large fragments too weakly, to the slab and to each other. A star marks what is adsorbed. Energies are electronic, with no zero-point energy unless they say so. PET-MAD ran with D3 dispersion. The slab is Rh100, with its lowest 50 atoms held, in a cell of 1.57 nm² by 25 Å, with a dipole correction. Its k-mesh is 2×2 shifted for structures and 3×3 for energies, which are extrapolated from a Gaussian smearing of 0.2 eV. Each energy had a search for lower electronic states. rev-vdW-DF2's also tested for a magnet, and the other methods have spin only where it found one. In a bond or a structure the slab's atoms are marked (s) and the layer's (l), and z is from the slab's highest atom under the layer alone. Atoms count as bonded within 1.22 times the sum of their covalent radii plus 0.1 Å, and hollows of different stacking aren't told apart. Wavenumbers are with the slab held still, so by the reduced mass the stretch of a bond to one of its atoms is too low, by up to about half where that atom is much the lighter. The layer is held still too, so the stretch of a heavy atom's bond to one of its light atoms can be several times too low. The layer's copies are spectators, and whatever the equation names is added to them. Every structure has that same count, which stay whole on the slab but are arranged anew, and its energy is taken against the layer alone, as its own search arranged it, which needn't be the lowest way. What is added can squeeze the spectators into the rest of a small cell, which can cost more than on a wide face at this coverage. Only a metal atom that is added, bare or in a complex, may bond to spectators, and not if one of its ligands is their like. Any other bond to one counts as another species, and so as another step. Whether such a layer would form, or last at a process's temperature, isn't tested here. Each reactant and product is at its lowest found, in a cell of its own with the whole layer. But Rh(C2H4)2(acac)* was sought by landing the free molecule, so a lower form may lie behind a barrier. A path may pass through such a form, and the values still count from the given one.", "the_layer_alone_in_rev-vdW-DF2": {"copies_by_their_bonds": {"H to 3 Rh": 16}}, "search": "The learned potential PET-MAD began 32 scans, tried tops in 96 further arrangements of the spectators, and refined the lowest. DFT tried 3 of its lowest paths, and a lower one may exist. Moves between sites, of the spectators too, are taken to be faster than the step.", "known_errors": ["Against 15 barriers of small molecules on Ru, Rh, Ir and NiAl, derived from measurements (three are those of functionals that match molecular beams, one of them RPBE), the mean absolute error was 0.41 eV (46% of the mean size) in rev-vdW-DF2, 0.50 (55%) in r²SCAN+rVV10, 0.35 (39%) in optB88-vdW and 0.16 (18%) in RPBE. On average rev-vdW-DF2 put the 7 from the gas 0.56 eV (77%) too low, the 5 splittings on the surface 0.29 eV (31%) too low and the 3 recombinations 0.28 eV (22%) too high. In rev-vdW-DF2, 29 differences between them of over 0.2 eV (0.87 on average) were 58% off, and 86% had the right sign. So rev-vdW-DF2 missed our pass mark (0.2 eV and 25%, with differences under 50% off and 85% right in sign). RPBE met it. Trends between faces are barely tested. No measured case had a halogen, a precursor or a large ligand, or was on Mo or a silicide.", "In all 26 whole reactions that were checked against tabulated enthalpies (of metal halides, carbonyls and RuO₄), all four methods put the way from the gaseous precursor to the film too far uphill, by a mean 1.6 to 1.9 eV a molecule (47% to 57% of the mean size). Their spread doesn't show this error, and how it's shared among the steps is unknown.", "That check is of clean faces. Among spectators only two values were checked, water's binding among O on Ru and CO's barrier to burning among O on Rh (with 0.44 of a layer, against the measured 0.5), and the mean absolute error was 0.18 eV (20% of the mean size) in rev-vdW-DF2, 0.33 (37%) in r²SCAN+rVV10, 0.18 (21%) in optB88-vdW and 0.27 (30%) in RPBE. These are too few for a pass.", "A lower arrangement may exist. A fragment that is no step's reactant has seldom had such a start.", "Of 161 random states and tops on covered faces, a search twice as long from another seed found one lower by over 0.1 eV for 29 (18%), by 1.12 eV at most, and only a higher one for 25. It found one for 1 of the 2 that had none.", "In 14 random cases with no spin in the narrower cells, VASP's r²SCAN+rVV10 gave the saddles' heights over their two ends within 0.008 eV of this program's on average (1.0% of their mean size), and 0.04 eV at worst."], "outcome": "The top is a saddle that was converged on DFT's forces, with a negative curvature along its mode. DFT relaxations from its two sides gave the structures before and after it. Those could stop at 0.05 eV/Å, so either may be a shelf and no true minimum. It's the highest point of a path of several stages, not all of which DFT followed.", "top_above_the_reactants_eV": {"covered": {"rev-vdW-DF2": 0.54, "r²SCAN+rVV10": 0.64, "optB88-vdW": 0.5, "RPBE": 0.34, "range": "0.30 eV, 59% of their mean size (0.14 eV without RPBE)"}, "clean": {"rev-vdW-DF2": 0.38, "r²SCAN+rVV10": 0.44, "optB88-vdW": 0.43, "RPBE": 0.51}}, "top_above_the_free_molecule_eV": {"covered": {"rev-vdW-DF2": -1.57, "r²SCAN+rVV10": -2.11, "optB88-vdW": -1.67, "RPBE": 1.19, "range": "3.30 eV, 202% of their mean size (0.54 eV without RPBE)", "signs": "differ, but only by RPBE's"}, "clean": {"rev-vdW-DF2": -2.08, "r²SCAN+rVV10": -2.67, "optB88-vdW": -2.06, "RPBE": 0.98}}, "rise_of_the_top_from_the_clean_face_eV": {"rev-vdW-DF2": 0.51, "r²SCAN+rVV10": 0.56, "optB88-vdW": 0.39, "RPBE": 0.21, "range": "0.35 eV, 84% of their mean size (0.17 eV without RPBE)", "signs": "agree"}, "entrance": "PET-MAD pressed the molecule through the layer onto the slab and lifted it off in several ways, and DFT relaxed only the highest point of the lowest one or two, with the height of its centre held and springs that keep its bonds from stretching far, which can raise it. A point whose layer then moved by over 0.8 Å is passed over, so the easiest way in may be lower. It lay 2.9 Å from the slab, and at -1.01 eV against the free molecule in rev-vdW-DF2. So no clear barrier over the gas was seen, but the potential may hide one further in. The layer moved by up to 0.3 Å in that relaxation, so a point further in may lie higher.", "rates": {"about": "By transition-state theory, at kT/h over the highest in free energy of the top and the two sides, with no tunnelling, diffusion or count of equivalent paths. Where two fragments meet, a constant is per site, and is to be multiplied by both coverages. The adsorbate's atoms vibrate harmonically on a rigid slab, with imaginary modes and those under 50 cm⁻¹ raised to that, which understates the entropy of what is loosely bound. They leave out the layer's own vibrations and the entropy of its arrangements. The products apart have no energy here, so no rise to them is counted.", "°C": [200, 300, 400], "forward": {"rev-vdW-DF2_zero_point_change_to_the_top_eV": -0.06, "rev-vdW-DF2_prefactor_over_the_top_at_300_°C_per_s": "1.0e+14", "log10_rate_constant_per_s": {"rev-vdW-DF2": [8.7, 9.7, 10.4], "r²SCAN+rVV10": [7.7, 8.9, 9.7], "optB88-vdW": [9.2, 10.1, 10.7], "RPBE": [10.8, 11.5, 11.9], "range": [3.1, 2.6, 2.2], "range_without_RPBE": [1.5, 1.2, 1.0]}}, "from_the_gas": {"about": "Of an ideal gas that is trapped at every collision, and then either leaves or takes this step, on 15 sites a nm². It assumes a free way to where the path begins, which may be a ready hole in the layer, so the real chance may be orders of magnitude lower.", "collisions_per_site_and_s_at_10_Pa": [5000.0, 4600.0, 4200.0], "log10_chance_per_collision_if_the_way_in_is_free": {"rev-vdW-DF2": [0.0, 0.0, 0.0], "r²SCAN+rVV10": [0.0, 0.0, 0.0], "optB88-vdW": [0.0, 0.0, 0.0], "RPBE": [-18.9, -16.6, -15.0], "range": [18.9, 16.6, 15.0], "range_without_RPBE": [0.0, 0.0, 0.0]}}}, "in_rev-vdW-DF2": {"apart": {"Rh(C2H4)2(acac)*": "Rh to 2 Rh; C to 1 Rh (×3); O to 1 Rh (×2)"}, "along_the_path": {"before": {"eV_against_the_top_on_the_structures_mesh": -0.12, "parting_Rh1–C11_Å": 2.27, "bonded": "Rh to 3 Rh; C to 1 Rh (×3); O to 1 Rh"}, "top": {"eV_against_the_top_on_the_structures_mesh": 0.0, "parting_Rh1–C11_Å": 2.81, "bonded": "Rh to 3 Rh; C to 1 Rh (×3)"}, "after": {"eV_against_the_top_on_the_structures_mesh": -0.18, "parting_Rh1–C11_Å": 3.45, "bonded": "Rh to 3 Rh; C to 1 Rh (×3)"}}, "at_the_top": {"bonds_to_the_slab_Å": {"Rh1–Rh(s)": [2.68, 2.7, 2.76], "C8–Rh(s)": [2.17], "C11–Rh(s)": [2.13], "C20–Rh(s)": [2.24]}, "own_bonds_Å": {"Rh1–C2": 2.16, "Rh1–C5": 2.16, "C2–C5": 1.41, "C8–C11": 1.41, "Rh1–H12": 1.94, "C14–C18": 1.5, "Rh1–O19": 2.03, "C18–O19": 1.27, "C18–C20": 1.45, "C20–C22": 1.47, "C22–C23": 1.51, "Rh1–O27": 2.18, "C22–O27": 1.26}, "bader_charge_e": 0.14, "bader_charges_e": {"Rh1": 0.58, "C2": -0.1, "C5": -0.1, "C8": -0.1, "C11": -0.12, "C14": 0.02, "C18": 0.75, "O19": -1.03, "C20": -0.11, "C22": 0.84, "C23": 0.01, "O27": -1.09}, "work_function_eV": {"the_layer_alone": 5.46, "with_it": 4.26}, "wavenumbers_cm-1": "96i 40 55 64 78 97 115 121 136 148 149 163 170 184 189 204 226 237 246 277 330 345 399 401 431 445 489 571 584 642 663 689 789 799 824 846 888 898 916 924 928 941 967 976 981 995 1005 1159 1164 1171 1182 1191 1194 1333 1337 1341 1350 1397 1404 1412 1420 1423 1426 1449 1472 1517 2728 2925 2933 2995 3009 3009 3010 3025 3027 3045 3055 3059 3086 3088 3112", "to_the_nearest_spectators_Å": ["H17–H(l) 2.18", "H26–H(l) 2.23", "H10–H(l) 2.33"], "structure_Å": "Rh1 0.00 0.00 2.16; C2 0.62 1.90 2.98; H3 1.60 2.22 2.62; H4 -0.19 2.63 2.83; C5 0.52 0.95 4.03; H6 -0.36 0.92 4.67; H7 1.43 0.52 4.46; C8 3.04 -2.30 2.22; H9 4.09 -2.57 2.36; H10 2.32 -3.06 2.52; C11 2.65 -0.94 2.27; H12 1.68 -0.76 2.78; H13 3.37 -0.13 2.44; C14 -4.09 0.33 3.38; H15 -3.99 0.16 4.47; H16 -4.19 1.40 3.21; H17 -5.00 -0.19 3.04; C18 -2.85 -0.22 2.73; O19 -1.86 0.57 2.73; C20 -2.81 -1.62 2.35; H21 -3.77 -2.12 2.52; C22 -1.68 -2.41 2.85; C23 -1.97 -3.75 3.47; H24 -1.13 -4.43 3.33; H25 -2.10 -3.58 4.56; H26 -2.89 -4.20 3.08; O27 -0.51 -1.98 2.92; Rh(s) -0.04 -1.54 -0.06; Rh(s) -1.38 0.78 -0.10; Rh(s) 1.28 0.79 -0.06; Rh(s) 2.64 -1.55 0.22; Rh(s) -2.72 -1.55 0.11; H(l) -5.42 -0.03 0.91; H(l) -2.74 -4.66 0.90; H(l) 2.65 -4.70 0.90"}}, "notes": ["On the clean face, the reactants are still whole on both sides of the saddle, so it only changes how they're bound.", "The two faces' tops are bound in unlike ways, so their difference includes a change of path.", "In RPBE the reactant lies above the free molecule at this structure, so barriers and rates from that state mean little there."], "doubts": ["Some of these results are doubtful; see the notes after them."], "notes_on_the_results": {"doubts": ["On PET-MAD 12 of 112 starts of Rh(C2H4)2(acac)* on the clean face broke up, so it may split as it lands. Its state is only the lowest that stayed whole."]}, "run_times": ["a search for a fragment's layers with the learned potential PET-MAD (137 atoms): 1,607 s on 16 vCPUs (AMD EPYC).", "anneals by molecular dynamics, and relaxations with a learned potential, and not DFT (116 atoms): 69 s on one shared H100.", "relaxations with a learned potential, and not DFT (116 atoms): 1 s on one shared H100.", "rev-vdW-DF2 relaxation of a slab in our DFT code, 4 runs (116 atoms): 57 to 90 s each on 16 vCPUs (AMD EPYC).", "rev-vdW-DF2 single point on a slab in our DFT code, with a search for lower electronic states, 4 runs (116 to 143 atoms): 55 to 1,529 s each on 16 vCPUs (AMD EPYC, Intel Xeon).", "a search for a fragment's poses with the learned potential PET-MAD (127 atoms): 2,050 s on 16 vCPUs (AMD EPYC).", "a search for a step's saddles with the learned potential PET-MAD, 2 runs (127 to 143 atoms): 3,416 to 3,635 s each on 16 vCPUs (AMD EPYC, Intel Xeon).", "a search for a fragment's poses among spectators with the learned potential PET-MAD (143 atoms): 2,295 s on 16 vCPUs (Intel Xeon).", "rev-vdW-DF2 search for a saddle and its ends in our DFT code, with the learned potential PET-MAD choosing the steps (143 atoms): 4,205 s on 16 vCPUs (Intel Xeon).", "r²SCAN+rVV10 single point on a slab in our DFT code, with a search for lower electronic states, 2 runs (116 to 143 atoms): 367 to 1,056 s each on 16 vCPUs (AMD EPYC, Intel Xeon).", "optB88-vdW single point on a slab in our DFT code, with a search for lower electronic states, 2 runs (116 to 143 atoms): 78 to 199 s each on 16 vCPUs (AMD EPYC, Intel Xeon).", "RPBE single point on a slab in our DFT code, with a search for lower electronic states, 2 runs (116 to 143 atoms): 70 to 137 s each on 16 vCPUs (AMD EPYC, Intel Xeon).", "rev-vdW-DF2 force constants of an adsorbate by finite differences in our DFT code, 5 runs (143 atoms): 1,080 to 2,714 s each on 16 vCPUs (AMD EPYC, Intel Xeon)."]}